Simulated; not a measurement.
{"formula": "GdCl4", "space_group": "C2/m", "property": "Mössbauer parameters", "of": {"nucleus": "155Gd"}, "method": {"name": "r²SCAN+rVV10", "program": "dft", "known_error": "In our tests its isomer shifts missed 17 measured ones by 0.02 mm/s on average, of a range of 0.7."}, "notes": ["The parameters are for atoms at rest. Velocities are for the γ ray of 86.5 keV. The coupling is eQVzz, for the ground level's tabulated quadrupole moment Q of +1270 mb (Stone, IAEA, INDC(NDS)-0833, 2021).", "The isomer shift is against a source in SmPd₃, from the density at the nucleus by a straight line that is fitted to the measured shifts of 17 sites. Thirteen of those sites are in closely related silicides, and none is in an oxide. In our tests on three metals, Vzz was 0.4 to 1.6 times the measured one.", "Spin–orbit coupling is left out, which can move the gradients at and beside Gd. In our tests it moved some heavy elements' by next to nothing, and Bi's in Bi₂Se₃ by over half.", "The gradients are those of the magnetic state, whose order, uneven filling of the orbitals or slight distortion can give a site a gradient or an asymmetry that the structure's symmetry forbids.", "Where the asymmetry is near 1, the signs and Vzz's axis say little.", "The remaining notes are on the crystal's structure and ground state.", "The gap of a halide in r²SCAN+rVV10 is typically 25 to 35% too narrow, by our tests.", "r²SCAN+rVV10 can choose the wrong magnetic order, or give one to a crystal that really has none."], "caution": "The crystal's structure or ground state is in some doubt; see the notes after the results.", "structure": {"cell": {"a": 7.242, "b": 12.464, "c": 6.887, "beta": 99.69}, "sites": [["Gd", "4g", 0, 0.1697, 0], ["Cl", "4i", 0.0556, 0, 0.7748], ["Cl", "4i", 0.3911, 0, 0.5731], ["Cl", "8j", 0.1816, 0.2826, 0.7597]], "relaxed_in": "r²SCAN+rVV10", "starting_structure": "a calculated one from the Open Quantum Materials Database"}, "values": {"sites": {"Gd": {"isomer_shift_mm_per_s": 0.54, "quadrupole_coupling_mm_per_s": -2.65, "Vzz_1e21_V_per_m2": -6.03, "asymmetry": 0.84, "Vzz_axis": "along c"}}}, "ground_state": {"method": "r²SCAN+rVV10", "program": "dft", "energy_above_hull_meV_per_atom": 81, "magnetic_order": "antiferromagnetic"}, "notes_on_the_results": {"notes": ["No hyperfine field is given, since in our tests at Eu and Gd its contact part was 3 to 8 times the whole measured field.", "The remaining notes are on the crystal's structure and ground state.", "The crystal's relaxation moved far from the starting structure."]}, "run_times": {"this_property": ["r²SCAN+rVV10 single point with electric field gradients (10 atoms, 128 k-points, spin-polarised): 74 s on 16 vCPUs (Intel Xeon)."]}}